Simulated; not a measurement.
{"formula": "PdPtZn", "space_group": "Pm", "property": "optical response and colour of a metal", "method": {"name": "r²SCAN", "program": "dft", "known_error": "In our tests on 21 metals, its reflectance near 633 nm missed the measured one by 4 percentage points in the median, but by 19 to 28 in copper, TiN and AuAl₂, and in an earlier test by 38 in VN."}, "notes": ["The spectrum is that of independent particles, without local fields or spin–orbit coupling. The free electrons' damping isn't calculated, but taken as 0.1 eV. The transitions between bands are smeared by 0.1 eV, and their lifetimes, which would smooth peaks and dips, are left out.", "A reflectance is a flat surface's at normal incidence, and the colour is that of its mirror reflection in daylight. They and ε are means over polarisations. The film is free-standing and has that mean ε, and the sunlight is AM1.5G. The sphere is far smaller than the wavelength, and a value for a range is a mean over photon energy.", "The lowest plasmon is taken as the first energy at which ε₁ rises through zero with an ε₂ under 2, or under 5 if that zero is sharp."], "values": {"unscreened_plasma_energy_of_free_electrons_eV": 5.74, "least_unscreened_plasma_energy_over_polarisations_eV": 4.81, "polarisation_of_plasmon_and_onset": "in the direction in which the crystal conducts best", "lowest_plasmon_eV": null, "interband_onset_eV": null, "reflectance_percent": {"450 nm": 56, "550 nm": 61, "633 nm": 65, "650 nm": 65}, "permittivity_at_633_nm": {"ε1": -10, "ε2": 19}, "interband_ε2": {"0.5 eV": 76, "0.75 eV": 50, "1 eV": 33, "1.25 eV": 28, "1.5 eV": 25, "2 eV": 18, "3 eV": 11, "5 eV": 5.7}, "plasmonic_quality_−ε1/ε2_at_633_nm": 0.53, "colour_CIELAB": {"L*": 83, "a*": 1, "b*": 5, "C*": 5}, "sunlight_absorbed_by_an_opaque_piece_percent": 33, "daylight_through_a_10_nm_film_percent": 26, "width_of_hyperbolic_range_eV": 0.0, "absorption_of_a_small_sphere_in_water_um2_per_um3": {"400 to 700 nm": 19, "700 to 1350 nm": 4.3}, "mean_interband_ε2_from_800_to_2500_nm": 39}, "structure": {"cell": {"a": 4.604, "b": 2.826, "c": 6.703, "beta": 97.36}, "sites": [["Pd", "1a", 0, 0, 0], ["Pd", "1a", 0.2793, 0, 0.6509], ["Pt", "1a", 0.5608, 0, 0.2964], ["Pt", "1b", 0.7794, 0.5, 0.6487], ["Zn", "1b", 0.0704, 0.5, 0.3274], ["Zn", "1b", 0.4922, 0.5, 0.9698]], "relaxed_in": "r²SCAN", "starting_structure": "a calculated one from the Alexandria database"}, "ground_state": {"method": "r²SCAN", "program": "dft", "energy_above_hull_meV_per_atom": 8, "magnetic_order": "none"}, "notes_on_the_results": {"notes": ["The free electrons' plasma energy is 5.74 eV (6.7 along b, 5.5 at 30° from a and 4.8 at 23° from c). The plasmon is given for light polarised in the direction in which the crystal conducts best. That polarisation's ε₁ first rises through zero at 4.67 eV, but with an ε₂ of 5.1 that is too damped to count as a plasmon. That polarisation has no plasmon up to 24 eV.", "For light polarised in the direction in which the crystal conducts best, the ε₂ of the transitions between bands is already over 1 at 0.3 eV, the lowest energy that is looked at, so no onset is given.", "At 633 nm, depending on the polarisation, the reflectance runs from 64 to 66%, a contrast of 2 points.", "The absorption of a small sphere of it in water has no strong, clear peak between 0.5 and 5 eV, but rises to 67 μm² per μm³ by 5 eV. The sphere's plasmon needs ε₁ near −3.5 and a small ε₂.", "From 4.68 eV to 6.19 eV, ε₁ is negative for one polarisation and positive for another, and that is the widest of several such stretches. But to count as hyperbolic it has to be larger in size than ε₂ in both, and no such range is 0.05 eV wide. Within that stretch it comes nearest at 4.91 eV, where ε is −0.56 + 5.8i nearly perpendicular to the ab plane and 0.50 + 5.0i along b."]}, "run_times": {"this_property": ["r²SCAN single point with independent-particle optics (6 atoms, 700 k-points, 350-point k-mesh for the optics, 98 bands, k·p interpolation between the k-points): 2.0 min on 4 vCPUs (AMD EPYC)."]}}